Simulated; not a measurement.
{"formula": "C11H7AuIN", "space_group": "P-1", "property": "electric field gradients and quadrupole couplings", "method": {"name": "r²SCAN+rVV10", "program": "dft", "known_error": "These runs use's own PAW data, which differ from the ground state's."}, "notes": ["The gradients are for atoms at rest. Vzz is the tensor's principal value of largest size. A coupling is the size of eQVzz/h, for the isotope's tabulated quadrupole moment Q (Stone, IAEA, INDC(NDS)-0833, 2021). A site's number counts its element's sites in the structure's order.", "Spin–orbit coupling is left out, which can move the gradients at and beside Au and I. In our tests it moved some heavy elements' by next to nothing, and Bi's in Bi₂Se₃ by over half.", "Our tests had no ²H, and no ¹⁴N in a molecule. Where water or a CH₃, NH₃ or NH₄ group turns, a measured coupling is an average, and can be far smaller.", "The remaining notes are on the crystal's structure and ground state.", "In a crystal of molecules, the gap in r²SCAN+rVV10 was typically 35 to 45% narrower than by G₀W₀ in our tests.", "With spin–orbit coupling a gap in r²SCAN+rVV10 is usually too narrow, so it needn't be nearer the real one than the gap without."], "caution": "Some of these results are doubtful; see the notes after them.", "structure": {"cell": {"a": 4.632, "b": 9.644, "c": 12.173, "alpha": 100.75, "beta": 89.73, "gamma": 98.79}, "sites": [["N", "2i", 0.1102, 0.2763, 0.3951], ["H", "2i", -0.0262, 0.4592, 0.6034], ["H", "2i", 0.0395, 0.3616, 0.9692], ["H", "2i", 0.0942, 0.1076, 0.9529], ["H", "2i", 0.2173, 0.9001, 0.7581], ["H", "2i", 0.3148, 0.5458, 0.1173], ["H", "2i", 0.3233, 0.3889, 0.7279], ["H", "2i", 0.4204, 0.035, 0.0854], ["Au", "2i", 0.4941, 0.1694, 0.5586], ["C", "2i", 0.0817, 0.6845, 0.6749], ["C", "2i", 0.1094, 0.5386, 0.6643], ["C", "2i", 0.1851, 0.3318, 0.0273], ["C", "2i", 0.2165, 0.1869, 0.0179], ["C", "2i", 0.2425, 0.7892, 0.753], ["C", "2i", 0.2598, 0.231, 0.4517], ["C", "2i", 0.3019, 0.5005, 0.734], ["C", "2i", 0.3375, 0.434, 0.1089], ["C", "2i", 0.3983, 0.1462, 0.0905], ["C", "2i", 0.4383, 0.7507, 0.8259], ["C", "2i", 0.469, 0.6039, 0.8165], ["I", "2i", 0.1856, 0.8722, 0.2837]], "relaxed_in": "r²SCAN+rVV10", "starting_structure": "a measured one from the Crystallography Open Database"}, "values": {"sites": {"N": {"Vzz_1e21_V_per_m2": -1.22, "asymmetry": 0.84, "isotope": "14N", "quadrupole_coupling_size_MHz": 0.601, "highest_NQR_line_MHz": 0.577}, "H1": {"Vzz_1e21_V_per_m2": 2.75, "asymmetry": 0.07, "isotope": "2H", "quadrupole_coupling_size_MHz": 0.19, "highest_NQR_line_MHz": 0.146}, "H2": {"Vzz_1e21_V_per_m2": 2.78, "asymmetry": 0.06, "isotope": "2H", "quadrupole_coupling_size_MHz": 0.192, "highest_NQR_line_MHz": 0.147}, "H3": {"Vzz_1e21_V_per_m2": 2.76, "asymmetry": 0.06, "isotope": "2H", "quadrupole_coupling_size_MHz": 0.191, "highest_NQR_line_MHz": 0.146}, "H4": {"Vzz_1e21_V_per_m2": 2.72, "asymmetry": 0.08, "isotope": "2H", "quadrupole_coupling_size_MHz": 0.188, "highest_NQR_line_MHz": 0.144}, "H5": {"Vzz_1e21_V_per_m2": 2.73, "asymmetry": 0.08, "isotope": "2H", "quadrupole_coupling_size_MHz": 0.189, "highest_NQR_line_MHz": 0.145}, "H6": {"Vzz_1e21_V_per_m2": 2.69, "asymmetry": 0.07, "isotope": "2H", "quadrupole_coupling_size_MHz": 0.186, "highest_NQR_line_MHz": 0.143}, "H7": {"Vzz_1e21_V_per_m2": 2.73, "asymmetry": 0.07, "isotope": "2H", "quadrupole_coupling_size_MHz": 0.189, "highest_NQR_line_MHz": 0.145}, "Au": {"Vzz_1e21_V_per_m2": -62.8, "asymmetry": 0.05, "Vzz_axis": "towards a neighbouring C", "isotope": "197Au", "quadrupole_coupling_size_MHz": 831, "highest_NQR_line_MHz": 416}, "C1": {"Vzz_1e21_V_per_m2": -3.26, "asymmetry": 0.76}, "C2": {"Vzz_1e21_V_per_m2": 2.68, "asymmetry": 0.52}, "C3": {"Vzz_1e21_V_per_m2": 3.27, "asymmetry": 0.18}, "C4": {"Vzz_1e21_V_per_m2": 3.27, "asymmetry": 0.19}, "C5": {"Vzz_1e21_V_per_m2": 3.03, "asymmetry": 0.1}, "C6": {"Vzz_1e21_V_per_m2": -5.27, "asymmetry": 0.21}, "C7": {"Vzz_1e21_V_per_m2": 3.33, "asymmetry": 0.14}, "C8": {"Vzz_1e21_V_per_m2": 3.16, "asymmetry": 0.26}, "C9": {"Vzz_1e21_V_per_m2": 3.09, "asymmetry": 0.27}, "C10": {"Vzz_1e21_V_per_m2": 3.0, "asymmetry": 0.11}, "C11": {"Vzz_1e21_V_per_m2": 3.12, "asymmetry": 0.11}, "I": {"Vzz_1e21_V_per_m2": 49.9, "asymmetry": 0.09, "isotope": "127I", "quadrupole_coupling_size_MHz": 831, "highest_NQR_line_MHz": 249}}}, "ground_state": {"method": "r²SCAN+rVV10", "program": "dft", "energy_above_hull_meV_per_atom": 262, "magnetic_order": "none"}, "notes_on_the_results": {"notes": ["By Löwdin's projections in the DFT code, Au's d orbitals hold 9.58 electrons, and dxy + dx²−y² − (dxz + dyz)/2 − dz² is +0.31, with z along the axis of Vzz. These counts move charge from anions to cations, so they compare only between sites with like neighbours, and to about 0.03 electron. A positive imbalance makes Vzz more positive, but uneven p orbitals, which aren't counted, often outweigh it.", "The gradient at Au is less sure than the known error says. Those of linear gold(I) were 11 to 38% too small, and those of square-planar gold(III) up to 1.9 mm/s off, most of all where the measured one is near zero.", "Where the asymmetry is near 1, Vzz's sign and axis say little.", "The remaining notes are on the crystal's structure and ground state.", "Its volume ends 6% smaller than in the measured structure from which it began. The calculation leaves out thermal and zero-point expansion."]}, "run_times": {"this_property": ["r²SCAN+rVV10 single point with electric field gradients (42 atoms, 96 k-points): 44 s on 4 vCPUs (Intel Xeon).", "r²SCAN+rVV10 single point (42 atoms, 96 k-points): 22 s on 16 vCPUs (AMD EPYC).", "Together these used 8.8 vCPU-minutes."]}}